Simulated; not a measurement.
{"property": "capture of carriers at a defect's level", "host": "θ-Al₂O₃", "formula": "Al2O3", "space_group": "C2/m", "defect": "a vacancy of Al", "symbol": "v_Al", "level": "(+2/+1)", "lies_on": "site 1 of Al's 2 kinds (4 O at a mean 1.77 Å in the crystal)", "series": ["Capture at the levels of v_Al in θ-Al₂O₃", "Capture at the (+2/+1) level of v_Al in θ-Al₂O₃, alone and with a neighbouring defect", "Capture at the (+2/+1) level of defects on a site of Al in θ-Al₂O₃", "Capture at the (+2/+1) level of a vacancy on a cation's site, in several hosts"], "method": "Every value is calculated by DFT, and not measured, in our plane-wave PAW DFT code. Each is under its method's name: the screened hybrid HSE06; DD-r²SCAN, which is r²SCAN with a share of 1/ε∞ = 0.332 of unscreened exact exchange; the middle-range hybrid HISS; or plain r²SCAN, whose gap is too narrow. The cell has 190 sites, on r²SCAN's lattice, with one mean-value k-point and smooth cutoffs centred on 510 eV (HSE06 and HISS) and 540 eV (DD-r²SCAN and r²SCAN). Each charge's start came from a search of many sites, shapes and spins in r²SCAN and HSE06, on an earlier build. HSE06 relaxed those starts. To find two states that a downhill path joins, one charge's structure is then given the other charge and relaxed. Each method relaxed both states at those spins, and followed each along the line through the minima, with closed shells kept unpolarised. Lower electronic states were searched for at both minima's structures, and not at the other points. The points take a looser SCF tolerance than the default, which moved a test's energy by under 0.2 meV. Where the carrier leaves its orbital on the defect, the difference of the two curves is extended as a straight line. Levels have Kumagai and Oba's correction (Phys. Rev. B 89, 195205), and count from that method's own band edges. The ions beyond the cell are added, as a second vibration that a point charge displaces, to the relaxation energies, Huang–Rhys factors, light, barriers and cross-sections. Cross-sections follow Alkauskas, Yan and Van de Walle (Phys. Rev. B 90, 075202), on each method's anharmonic curves. All take HSE06's electron–phonon coupling with the bands within 26 meV of the edge, uncorrected for the cell's charge, and a point charge's Sommerfeld factor at HSE06's harmonic mean mass. That analysis is by our own code. There is no spin–orbit coupling, dispersion term, vibrational entropy or narrowing of the gap by vibrations.", "lab_check": {"result": "This kind missed most of the marks that were set before it was compared with measurements. Only its levels passed. The figures are HSE06's, mostly for Si, Ge and GaN, and no gate oxide or silicon nitride was checked.", "levels": "Passed in HSE06 and DD-r²SCAN, and missed in the other two. 55 of 57 were found, and missed by 0.13 eV on average (10% of the gap), and by up to 0.67. DD-r²SCAN's missed by 0.13, HISS's by 0.18 and r²SCAN's by 0.28. Differences within a host missed by 0.14 eV, which is 90% of their mean size, though those over 0.2 eV had the right sign in 93% of pairs. The only three in oxides (Ga₂O₃ and ZnO) were all about 0.4 eV too shallow (34 to 71% of their depth). HSE06's gaps of GaN and AlN are 8% too narrow, and the other hybrids' 5 to 16% too wide. Oxides' gaps may be further off.", "relaxation_energies": "Missed. 20 were too large by 0.17 eV on average (53% of the measured mean), as an offset and not a factor, and the other hybrids' were larger still. In GaN about 0.07 eV of that comes from how the measured ones are defined. Changes within a host were good to 28%, and those over 0.1 eV had the right sign in 96% of pairs. Ten phonon energies were 37% too low, largely as they leave out the ions beyond the cell.", "light": "Missed. All 16 energies were too low, by 0.45 eV on average (17%; DD-r²SCAN's missed by 12% and HISS's by 11%) and by up to 1.3 in ZnO, though changes over 0.2 eV within a host all had the right sign. Ten widths in GaN were within 11% on average, but their order was unreliable.", "cross_sections": "Missed badly. 30 of 44 got a value. The 16 that release under three times their relaxation energy were off by a median factor of 10, and by up to 10⁵. The other 14 were off by a median factor of about 6,000, and by up to 10¹⁰ or more, nearly all too low, as were all 7 at attractive centres.", "barriers": "Missed. The cross-sections' own had a value for only 11, which missed by 0.02 eV on average, or as much as their size. Of the 16 classical barriers on the curves, 8 were under 0.1 eV, and the rest were 0.12 to 2.3 eV. So a high barrier or a small cross-section here doesn't show that the real capture is slow."}, "known_error": "A random sample, of 69 levels of 25 defects, was repeated in HSE06 in a cell about twice as large, at one k-point. In gaps over 2 eV the levels moved by 0.3% of the gap on average, the relaxation energies by 1.5% of their mean and the barriers by 5% of theirs. In narrower gaps those were 1.3%, 7% and 27%, the last mostly in a few cases. Cross-sections typically moved under twofold, but at worst by over 10⁵ (in Ge). By the later, fuller set of those repeats, about one in nine distances between the minima, and one in seven Huang–Rhys factors, moved by 10% or more. Searching 26 crossings in all coordinates changed their barriers by about 20% of their mean, and lowered 5 by over 0.1 eV. In a small cell, VASP's HSE06 repeated 172 sums of the two relaxation energies to 0.3% of their mean in the wider gaps, and to 0.5% in the narrower. In one more it ended in another electronic state, and was 55% higher. A barrier that rests on an extended curve is rough. Searching 61 defects again, with three times the random moves, found a lower state at 7 of their 183 stable charges (4%).", "definitions": "Q is the mass-weighted distance along the straight line from the higher charge's minimum (x = 0) to the lower's (x = 1). A charge's relaxation energy is its energy at the other's structure above its own minimum. Its phonon energy is from the cell's curvature along Q about that minimum, and its Huang–Rhys factor counts the phonons in its relaxation. A barrier on the curves is the least classical energy at which the two states meet, with the carrier at its band's edge. Tunnelling or a crossing off the line can make a real activation energy far lower, and a repulsive centre's field adds to it. Marcus's is (released − λ)²/4λ, for the mean relaxation energy λ, where the two are within twofold. A capture is inverted if it releases more than the final charge's relaxation energy. Light's energies are vertical ones, between the level and that band's edge. They're given where they lie in the gap and both charges keep the carrier on the defect, and don't show that it glows. A width is at half height, for a Gaussian. It takes one vibration along the line for all those in the cell, and so is narrower than they would give wherever soft and stiff ones both take part. A cross-section is for direct capture by many phonons alone, into one final structure, and is the coefficient over √(3kT/m), with the density-of-states mass. It leaves out capture through excited or hydrogen-like states, other vibrations, Auger capture and light, so a real one can be far larger. The carrier is taken to be in its band, though many oxides trap holes by themselves. A host's atom between the sites, with an empty site beside it, has sometimes just swung aside by about 1 Å, with its bonds whole. A small v is a vacancy.", "notes_with_values_in_HSE06_unless_they_name_another_method": ["Some of these results are doubtful; see the notes after them."], "band_gap_eV": {"HSE06": 6.58, "DD-r²SCAN": 8.65, "HISS": 7.84, "r²SCAN": 5.57}, "level_above_valence_band_eV": {"HSE06": 0.1, "DD-r²SCAN": 1.15, "HISS": 0.54}, "distance_between_the_minima_u½Å": {"HSE06": 1.9, "DD-r²SCAN": 1.93, "HISS": 1.96}, "longest_move_of_an_atom_Å": {"HSE06": 0.2, "DD-r²SCAN": 0.18, "HISS": 0.2}, "part_of_each_relaxation_energy_from_ions_beyond_the_cell_eV": 0.37, "states": [{"charge": 2, "net_spin_μB": 3, "structure_in_HSE06": "One Al lies between the sites, with 6 O at 1.78 to 2.10 Å. A 4-fold site of Al is empty, 1.71 Å from the Al. A 4-fold site of Al is empty, 1.78 Å from the Al. The two empty sites are 3.49 Å apart. Of the host's other atoms, these have drawn together: O–O from 2.81 to 1.31 Å. Of the host's other atoms, these have drawn apart: Al–O from 1.87 to 2.86 Å and O–Al from 1.87 to 2.73 Å.", "relaxation_is_a_rough_one_from_an_extended_curve_in": "HSE06 and HISS", "relaxation_energy_eV": {"HSE06": 1.32, "DD-r²SCAN": 1.46, "HISS": 1.48}, "phonon_energy_meV": {"HSE06": 48, "DD-r²SCAN": 53, "HISS": 52}, "Huang_Rhys_factor": {"HSE06": 23.0, "DD-r²SCAN": 24.0, "HISS": 25.0}}, {"charge": 1, "net_spin_μB": 2, "structure_in_HSE06": "One Al lies between the sites, with 6 O at 1.79 to 2.27 Å. A 4-fold site of Al is empty, 1.67 Å from the Al. A 4-fold site of Al is empty, 1.83 Å from the Al. The two empty sites are 3.49 Å apart. Of the host's other atoms, these have drawn together: O–O from 2.81 to 1.30 Å. Of the host's other atoms, these have drawn apart: Al–O from 1.87 to 2.81 Å and O–Al from 1.87 to 2.79 Å.", "relaxation_energy_eV": {"HSE06": 1.61, "DD-r²SCAN": 1.82, "HISS": 1.85}, "phonon_energy_meV": {"HSE06": 53, "DD-r²SCAN": 57, "HISS": 56}, "Huang_Rhys_factor": {"HSE06": 27.0, "DD-r²SCAN": 29.0, "HISS": 30.0}}], "electron_capture": {"reaction": "v_Al(+2) + e⁻ → v_Al(+1)", "centre": "attractive", "energy_released_eV": {"HSE06": 6.48, "DD-r²SCAN": 7.5, "HISS": 7.3}, "barrier_rests_on_an_extended_curve_in": "HSE06, DD-r²SCAN and HISS", "barrier_on_the_curves_eV": {"HSE06": "over 2.5", "DD-r²SCAN": "over 2.5", "HISS": "over 2.5"}, "Marcus's_barrier_eV": {"HSE06": "over 2.5", "DD-r²SCAN": "over 2.5", "HISS": "over 2.5"}, "emitted_light_eV": {"HSE06": 4.87, "DD-r²SCAN": 5.68, "HISS": 5.45}, "its_width_at_0_K_eV": {"HSE06": 0.78, "DD-r²SCAN": 0.85, "HISS": 0.86}, "doubts_on_the_cross_section": "In HSE06 the capture releases over three times its relaxation energy, where one vibration gives far too little, and other routes usually take over. An attractive centre often captures much faster through its hydrogen-like states.", "direct_multiphonon_cross_section_at_300_K_cm²": {"HSE06": "under 1e-24", "DD-r²SCAN": "under 1e-24", "HISS": "under 1e-24"}, "in_HSE06": {"coupling_eV_per_u½Å": 0.012, "coupling_taken_at": "v_Al(+2)", "Sommerfeld_factor_at_300_K": 24.0}}, "hole_capture": {"reaction": "v_Al(+1) + h⁺ → v_Al(+2)", "centre": "repulsive", "energy_released_eV": {"HSE06": 0.1, "DD-r²SCAN": 1.15, "HISS": 0.54}, "barrier_rests_on_an_extended_curve_in": "HSE06", "barrier_on_the_curves_eV": {"DD-r²SCAN": 0.02}, "Marcus's_barrier_eV": {"HSE06": 0.32, "DD-r²SCAN": 0.04, "HISS": 0.19}, "absorbed_light_that_frees_the_carrier_eV": {"HSE06": 1.71, "DD-r²SCAN": 2.97, "HISS": 2.39}, "doubts_on_the_cross_section": "A point charge overstates the repulsion of so heavy or weakly screened a carrier.", "direct_multiphonon_cross_section_at_300_K_cm²": {"HSE06": "under 1e-24", "DD-r²SCAN": 8.1e-21, "HISS": 5.1e-23}, "in_HSE06": {"coupling_eV_per_u½Å": 0.044, "coupling_taken_at": "v_Al(+2)", "Sommerfeld_factor_at_300_K": 4.2e-07}}, "agreement_between_methods": {"the_level_lies": {"in the gap's lower half": "HSE06, DD-r²SCAN and HISS"}, "the_lower_barrier_on_the_curves_is": {"the hole's": "HSE06, DD-r²SCAN and HISS"}, "the_electron's_capture_is": {"inverted": "HSE06, DD-r²SCAN and HISS"}, "the_hole's_capture_is": {"not inverted": "HSE06, DD-r²SCAN and HISS"}, "range_of_λ_among_the_hybrids_as_percent_of_its_mean": 13}, "atoms_in_HSE06": {"orbital_that_takes_the_carrier": "By Löwdin's projections at x = 0.5 and one k-point, which can make like atoms differ, it has 41% on O5 (mostly p) and 37% on O6 (mostly p), and 2% on the half of the atoms that is furthest from the defect.", "bonds_and_near_distances_that_change_most_Å_from_+2_to_+1": ["O5–O6 2.28 → 2.62", "O2–Al1 2.102 → 2.268", "O5–O7 2.827 → 2.938", "Al2–O5 1.957 → 1.858", "O6–Al3 1.927 → 1.829", "O1–Al6 2.163 → 2.076", "O5–O4 2.976 → 2.894", "Al5–O7 2.140 → 2.066", "O8–O6 2.780 → 2.845", "Al4–O5 1.797 → 1.742"], "shortest_distances_between_a_vacancy's_neighbours_Å": ["O–O 1.31 → 1.30 (2.81 in the perfect crystal)", "O–O 2.56 → 2.58 (2.83 in the perfect crystal)", "O–O 2.73 → 2.68 (2.91 in the perfect crystal)", "O–O 2.73 → 2.71 (2.83 in the perfect crystal)", "O–O 2.73 → 2.72 (2.81 in the perfect crystal)", "O–O 2.78 → 2.84 (2.83 in the perfect crystal)"], "columns": "atom | place at x = 0, in Å from the defect's middle | move to x = 1, in Å | moments at x = 0 and 1, in μB | Bader charges likewise", "nearest_atoms": ["Al1 | -0.03 0.00 0.04 | 0.01 -0.15 0.04 | 0.01 0.01 | 2.59 2.59", "O1 | -0.68 0.49 -2.74 | -0.05 0.02 -0.08 | 0.59 0.55 | -0.31 -0.36", "O2 | -0.24 1.16 -1.71 | -0.04 -0.02 -0.06 | 0.31 0.35 | -0.66 -0.60", "O3 | -0.32 1.45 1.02 | 0.02 -0.03 -0.04 | 0.01 0.01 | -1.70 -1.70", "O4 | 1.08 -0.03 3.35 | 0.06 -0.01 0.03 | 0.85 0.84 | -0.93 -0.93", "O5 | -0.28 -1.46 1.12 | -0.06 0.05 0.19 | 0.47 0.01 | -1.31 -1.70", "O6 | 0.28 -1.46 -1.09 | 0.06 0.05 -0.13 | 0.42 0.00 | -1.35 -1.71", "O7 | 1.86 0.09 0.10 | 0.04 -0.01 0.01 | 0.00 0.00 | -1.71 -1.72", "O8 | -1.94 -0.03 -0.20 | 0.00 -0.01 0.01 | 0.00 0.01 | -1.71 -1.71", "Al2 | -2.23 -1.45 1.02 | 0.05 0.00 0.05 | 0.01 0.00 | 2.59 2.59", "Al3 | 2.20 -1.44 -1.04 | -0.04 0.01 -0.04 | 0.01 0.00 | 2.59 2.59", "Al4 | 0.74 -2.86 1.59 | -0.06 0.07 0.01 | 0.01 0.00 | 2.57 2.57", "Al5 | 3.80 -0.01 0.99 | -0.03 -0.01 -0.01 | 0.00 0.00 | 2.59 2.59", "O9 | -2.46 -0.01 2.19 | -0.06 0.03 0.02 | 0.01 0.00 | -1.70 -1.71", "Al6 | -0.71 1.63 -4.58 | -0.01 0.00 0.01 | 0.01 0.01 | 2.59 2.59"]}, "curves_in_HSE06": {"columns": "x | Q in u½Å | the cell's energy in eV above its own minimum, of v_Al(+2) | of v_Al(+1). Brackets mark a point that the curve leaves out, as one charge's electrons are changing their state there or before it, and a dash one that wasn't obtained.", "points": ["-1.46 | -2.77 | 2.630 | –", "-1.10 | -2.09 | 1.422 | –", "-0.75 | -1.42 | 0.618 | –", "-0.39 | -0.73 | 0.158 | (2.125)", "0.00 | 0.00 | 0.000 | 1.241", "0.25 | 0.47 | 0.060 | 0.701", "0.50 | 0.95 | 0.225 | 0.310", "0.75 | 1.42 | (0.442) | 0.077", "1.00 | 1.90 | (0.557) | 0.000", "1.34 | 2.53 | (0.703) | 0.138", "1.70 | 3.23 | (1.143) | 0.597", "2.08 | 3.94 | (1.915) | 1.398", "2.47 | 4.69 | (3.080) | 2.598"]}, "host_crystal": {"primitive_cell_Å": ["0.0000 2.9100 0.0000", "-1.3533 0.0000 5.4554", "5.9045 -1.4550 -0.0128"], "supercell_matrix": [[4, -1, 0], [1, -1, -2], [3, 2, 1]], "nearest_image_Å": 12.9, "means_over_directions_in_r²SCAN": {"optical_permittivity": 3.01, "static_permittivity": 8.41, "mean_longitudinal_optical_phonon_meV": 105}, "masses_of_one_band_and_valley_in_HSE06": {"electron": {"density_of_states": 0.38, "harmonic_mean": 0.38}, "hole": {"density_of_states": 6.6, "harmonic_mean": 4.1}}}, "notes_on_the_results": {"notes_with_values_in_HSE06_unless_they_name_another_method": ["The search for starts, in HSE06 or r²SCAN, met a state well under its own lowest v_Al(+2), at this charge or another, in which the host had rearranged further or another defect had formed. That state wasn't taken as a start.", "In the search for starts v_Al(+2) had another spin within 0.1 eV, so its spin is undecided.", "In r²SCAN a carrier spread over the cell on relaxing, so there are no values."]}, "run_times": ["HSE06 relaxation and search for lower electronic states in our DFT code, 3 runs (189 atoms): 27 to 31 s each on one H100.", "HSE06 in our DFT code: both charges' relaxations, the points of both curves, and the searches for lower electronic states (189 atoms): 219 s on one H100.", "HSE06 relaxation of the perfect supercell, and band edges in the primitive cell, in our DFT code (190 atoms): 13 s on one H100.", "HSE06 electron–phonon couplings with the band edges in our DFT code (189 atoms): 89 s on one H100.", "DD-r²SCAN in our DFT code: both charges' relaxations, the points of both curves, and the searches for lower electronic states (189 atoms): 329 s on one H100.", "DD-r²SCAN relaxation of the perfect supercell, and band edges in the primitive cell, in our DFT code (190 atoms): 14 s on one H100.", "HISS in our DFT code: both charges' relaxations, the points of both curves, and the searches for lower electronic states (189 atoms): 265 s on one H100.", "HISS relaxation of the perfect supercell, and band edges in the primitive cell, in our DFT code (190 atoms): 23 s on one H100.", "r²SCAN in our DFT code: both charges' relaxations, the points of both curves, and the searches for lower electronic states (189 atoms): 672 s on 32 vCPUs (AMD EPYC).", "r²SCAN relaxation of the perfect supercell, and band edges in the primitive cell, in our DFT code (190 atoms): 19 s on 32 vCPUs (AMD EPYC)."]}